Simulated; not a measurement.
{"formula": "WO2F2", "space_group": "Cc", "property": "effective masses", "method": {"name": "r²SCAN+rVV10 without spin–orbit coupling or phonons, as the bare bands' conductivity masses, averaged over each edge's carriers at 300 K", "program": "The DFT code and BoltzTraP2 26.3.1", "known_error": "In our tests against HSE06 with spin–orbit coupling, r²SCAN's mean masses were 8% off for the electrons of 12 semiconductors and 13% off for the holes of nine, which were mostly too light."}, "notes": ["The layers lie in the bc plane.", "A carrier's mass is the harmonic mean over directions.", "The distance to the next band is the least at one k-point, among the states within 0.1 eV of the edge.", "Spin–orbit coupling on its heavy atoms can change the masses markedly.", "Values are capped at 50 mₑ. A heavier mass is only rough, and the interpolation's noise can make it far too light.", "Coordinates of k are in the reciprocal axes of the conventional cell.", "The remaining notes are on the crystal's structure and ground state.", "The gap in r²SCAN+rVV10 is typically 20 to 30% too narrow, by our tests."], "caution": "Some of these results are doubtful; see the notes after them.", "values": {"electron_mass_mₑ": 0.88, "electron_masses_by_direction_mₑ": {"along c": 0.39, "along b": 1.2, "normal to the bc plane": "over 50"}, "electron_mass_within_layers_mₑ": 0.59, "electron_density_of_states_mass_mₑ": 3.3, "effective_density_of_conduction_states_at_300_K_per_cm3": 1.5e+20, "conduction_bottom_at": "Γ", "distance_to_the_next_conduction_band_eV": 0.57, "hole_mass_mₑ": 1.7, "hole_masses_by_direction_mₑ": {"along b": 0.98, "along c": 1.4, "normal to the bc plane": "over 50"}, "hole_mass_within_layers_mₑ": 1.2, "hole_density_of_states_mass_mₑ": 5.3, "effective_density_of_valence_states_at_300_K_per_cm3": 3.1e+20, "valence_top_at": "zone-boundary point k = (0.5, 0.5, 0)", "distance_to_the_next_valence_band_eV": 0.89}, "structure": {"cell": {"a": 9.165, "b": 3.885, "c": 7.659, "beta": 114.66}, "sites": [["W", "4a", 0, 0.0606, 0], ["O", "4a", 0.0001, 0.0071, 0.2282], ["O", "4a", 0, 0.4917, 0.4801], ["F", "4a", 0.2183, 0.0084, 0.575], ["F", "4a", 0.2818, 0.4904, 0.857]], "relaxed_in": "r²SCAN+rVV10", "starting_structure": "a calculated one from the Open Quantum Materials Database"}, "ground_state": {"method": "r²SCAN+rVV10", "program": "dft", "energy_above_hull_meV_per_atom": 0, "magnetic_order": "none"}, "notes_on_the_results": {"notes": ["Electrons, whose edge lies at Γ: 0.39 mₑ along c, 1.19 along b and 470 normal to the bc plane, with a harmonic mean of 0.88. Within the layers the mass runs from 0.39 mₑ along c to 1.19 along b, with a harmonic mean of 0.59. Their density-of-states mass, with all bands and valleys, is 3.33 mₑ. At the edge's own wavevector, the next band lies 0.83 eV higher. Among the states within 0.1 eV of the edge, that vertical distance falls to about 0.57 eV.", "Holes, whose edge lies at the zone-boundary point k = (0.5, 0.5, 0): 0.98 mₑ along b, 1.43 along c and 11000 normal to the bc plane, with a harmonic mean of 1.74. Within the layers the mass runs from 0.98 mₑ along b to 1.43 along c, with a harmonic mean of 1.16. Their density-of-states mass, with all bands and valleys, is 5.30 mₑ. At the edge's own wavevector, the next band lies 1.12 eV lower. Among the states within 0.1 eV of the edge, that vertical distance falls to about 0.89 eV.", "With spin–orbit coupling the conduction bottom is at a point near k = (0.52, 0.06, 0), so the electrons' masses may differ from these."]}, "run_times": {"this_property": ["r²SCAN+rVV10 single point with band energies, 5 runs (10 atoms, 81 k-points): from 9 s (bands at 260 k-points) to 12 s (bands at 320 k-points) on 16 vCPUs, summing to 55 s.", "r²SCAN+rVV10 single point with band energies (10 atoms, 81 k-points, bands at 1 k-point): 8 s on 4 vCPUs (AMD EPYC).", "BoltzTraP2, band interpolation and Boltzmann transport (10 atoms, 2 bands, 654 irreducible k-points): 10 s on 4 vCPUs (AMD EPYC).", "Together these used 16 vCPU-minutes."]}}